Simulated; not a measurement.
{"formula": "Rb3Sb2Br9", "space_group": "P-3m1", "property": "relaxed structure and ground state", "method": {"name": "HSEsol", "program": "dft", "in_general": "The crystal is relaxed with density functional theory in a plane-wave PAW code, using HSEsol, a hybrid of PBEsol with a quarter of exact exchange at short range, with spin. DFT starts from a learned potential's guess (PET-MAD or PET-OMat) where that lies near the starting structure, and from the starting structure too where the guess goes far. A few collinear magnetic orders are tried wherever a moment survives, and the relaxation keeps the starting symmetry unless such an order lowers it. All this is at 0 K, for perfectly ordered crystals, without zero-point energy, spin–orbit coupling, a Hubbard U or long-range dispersion forces. Here r²SCAN relaxes each crystal first and searches its magnetic orders. HSEsol then relaxes it again on a coarser k-mesh, and its energy is corrected to the usual mesh by the change that r²SCAN shows between the two. In HSE06, where we tested it, that leaves an error of about 2 meV per atom in an insulator, and up to 20 in a metal. Where both functionals give a crystal no moments and a gap of over 0.15 eV, and r²SCAN shows that the coarser mesh displaces its structure, that is corrected in the same way.", "caveats": ["HSEsol keeps HSE06's screening length, which HSE06's authors chose partly by its agreement with 13 solids' measured band gaps, and this crystal may have been among them."]}, "structure": {"cell": {"a": 7.792, "c": 9.577}, "sites": [["Rb", "1a", 0, 0, 0], ["Rb", "2d", "1/3", "2/3", 0.333], ["Sb", "2d", "1/3", "2/3", 0.8096], ["Br", "3e", 0.5, 0, 0], ["Br", "6i", 0.1695, 0.8305, 0.6591]], "relaxed_in": "HSEsol", "starting_structure": "a calculated one from the Materials Project", "before_relaxation": {"space_group": "P-3m1", "cell": {"a": 7.853, "c": 9.705}, "sites": [["Rb", "1a", 0, 0, 0], ["Rb", "2d", "1/3", "2/3", 0.3326], ["Sb", "2d", "1/3", "2/3", 0.8093], ["Br", "3e", 0.5, 0, 0], ["Br", "6i", 0.1687, 0.8313, 0.6597]]}}, "values": {"volume_Å3_per_atom": 35.97, "density_g_per_cm3": 4.02, "formation_energy_eV_per_atom": -1.223, "band_gap_eV": 2.29, "least_direct_gap_eV": 2.3, "magnetic_order": "none"}, "notes_on_the_results": {"notes": ["Relaxed Rb₃Sb₂Br₉: space group P-3m1, 14 atoms in the primitive cell, 35.97 Å³ per atom, 4.02 g/cm³", "Neighbours: Rb1 has 12 Br (6 at 3.90 and 6 at 3.99 Å) [RbBr₁₂ cuboctahedron]. Rb2 has 12 Br (3 at 3.83 and 9 at 3.90 Å) [RbBr₁₂ cuboctahedron]. Sb has 6 Br (3 at 2.64 and 3 at 2.90 Å) [SbBr₆ octahedron, angles 85 to 93°]. Br1 has 2 Sb at 2.90 Å (180° apart) and 4 Rb at 3.90 Å. Br2 has 1 Sb at 2.64 Å and 4 Rb (1 at 3.83, 2 at 3.90 and 1 at 3.99 Å).", "Formation energy: −1.223 eV per atom, from bcc Rb (space group Im-3m), rhombohedral Sb (space group R-3m) and solid Br₂ (space group Cmce).", "Magnetism: no moments.", "r²SCAN had relaxed the crystal to 37.16 Å³ per atom.", "Band gap (HSEsol): 2.29 eV, indirect, from Γ to a point near k = (0, 0.21, 0.37). The least direct gap is 2.30 eV, at Γ. On this structure r²SCAN's gap is 1.99 eV, and its least direct gap is 2.01 eV. Here k is in the reciprocal axes of the conventional cell."]}, "run_times": {"this_calculation": ["r²SCAN single point, 3 runs (14 atoms): from 9 s (18 k-points) to 45 s (18 k-points, spin-polarised) on 4 vCPUs (Intel Xeon), summing to 74 s.", "r²SCAN relaxation (14 atoms, 18 k-points, 6 steps): 40 s on 4 vCPUs (Intel Xeon).", "r²SCAN relaxation (14 atoms, 100 k-points, 2 steps): 6 s on 16 vCPUs (AMD EPYC).", "HSEsol relaxation (14 atoms, 18 k-points, 7 steps): 3.1 min on 16 vCPUs (AMD EPYC).", "r²SCAN single point with band energies (14 atoms, 18 k-points, bands at 44 k-points): 6 s on 16 vCPUs (AMD EPYC).", "r²SCAN single point with band energies, 2 runs (14 atoms, 18 k-points): 12 s (bands at 12 k-points) and 14 s (bands at 21 k-points) on 4 vCPUs (Intel Xeon).", "HSEsol single point with band energies (14 atoms, 18 k-points, bands at 1 k-point): 51 s on 16 vCPUs (AMD EPYC).", "Together these used 76 vCPU-minutes."]}}